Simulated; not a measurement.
{"formula": "Ba2VO4", "space_group": "Pnma", "property": "electric field gradients and quadrupole couplings", "method": {"name": "r²SCAN+U (U = 1 eV on V)", "program": "dft", "known_error": "In our tests on 74 crystals, none a known magnet or with a U, 83 quadrupole couplings lay typically 10% from the measured ones, but small ones can be far off, and in four salts with nearly degenerate d orbitals Fe's Mössbauer splittings were mostly 1.6 to 3 times too large."}, "notes": ["The gradients are for atoms at rest. Vzz is the tensor's principal value of largest size. A coupling is the size of eQVzz/h, for the isotope's tabulated quadrupole moment Q (Stone, IAEA, INDC(NDS)-0833, 2021). A site's number counts its element's sites in the structure's order.", "The gradients are those of the magnetic state, whose order, uneven filling of the orbitals or slight distortion can give a site a gradient or an asymmetry that the structure's symmetry forbids. Where it makes a site's atoms differ, the largest is given. An NQR line leaves out the hyperfine field of that order, which would split it.", "The remaining notes are on the crystal's structure and ground state.", "r²SCAN+U can choose the wrong magnetic order, or give one to a crystal that really has none.", "A U can give moments to a compound with one d electron that really has none, as it does the metal SrVO₃, and VO₂, whose ions really pair."], "caution": "Some of these results are doubtful; see the notes after them.", "values": {"sites": {"Ba1": {"Vzz_1e21_V_per_m2": -12.9, "asymmetry": 0.84, "isotope": "137Ba", "quadrupole_coupling_size_MHz": 73.7, "highest_NQR_line_MHz": 40.9}, "Ba2": {"Vzz_1e21_V_per_m2": -6.85, "asymmetry": 0.15, "isotope": "137Ba", "quadrupole_coupling_size_MHz": 39.1, "highest_NQR_line_MHz": 19.6}, "V": {"Vzz_1e21_V_per_m2": -5.07, "asymmetry": 0.06, "Vzz_axis": "at 47° to its shortest bond (to O)", "isotope": "51V", "quadrupole_coupling_size_MHz": 6.37, "highest_NQR_line_MHz": 1.36}, "O1": {"Vzz_1e21_V_per_m2": -2.57, "asymmetry": 0.06, "isotope": "17O", "quadrupole_coupling_size_MHz": 1.59, "highest_NQR_line_MHz": 0.476}, "O2": {"Vzz_1e21_V_per_m2": -1.36, "asymmetry": 0.84, "isotope": "17O", "quadrupole_coupling_size_MHz": 0.844, "highest_NQR_line_MHz": 0.229}, "O3": {"Vzz_1e21_V_per_m2": -1.67, "asymmetry": 0.49, "isotope": "17O", "quadrupole_coupling_size_MHz": 1.03, "highest_NQR_line_MHz": 0.297}}}, "structure": {"cell": {"a": 7.691, "b": 5.982, "c": 10.444}, "sites": [["Ba", "4c", 0.0007, 0.25, 0.1958], ["Ba", "4c", 0.152, 0.25, 0.5735], ["V", "4c", 0.2175, 0.25, 0.9209], ["O", "4c", 0.3225, 0.25, 0.0767], ["O", "4c", 0.4867, 0.25, 0.589], ["O", "8d", 0.2033, 0.0031, 0.3539]], "relaxed_in": "r²SCAN+U (U = 1 eV on V)", "starting_structure": "a guess, made by putting other elements into another crystal's structure, and relaxing or resizing it with learned potentials"}, "ground_state": {"method": "r²SCAN+U", "program": "dft", "energy_above_hull_meV_per_atom": 6, "magnetic_order": "ferromagnetic", "kind_of_order_is_decided_in_this_method": false}, "notes_on_the_results": {"notes": ["Among the atoms of V, Vzz lies along 2 different directions.", "By Löwdin's projections, V's d orbitals hold 3.34 electrons, and dxy + dx²−y² − (dxz + dyz)/2 − dz² is −0.52, with z along the axis of Vzz. These counts move charge from anions to cations, so they compare only between sites with like neighbours, and to about 0.03 electron. A positive imbalance makes Vzz more positive, but uneven p orbitals, which aren't counted, often outweigh it.", "Where the asymmetry is near 1, Vzz's sign and axis say little.", "The remaining notes are on the crystal's structure and ground state.", "The crystal lies 6 meV per atom above another structure of this formula, one from the Materials Project in space group P2_1/c.", "The lowest calculated mixture of competing phases rests on the fitted energy of V, with which that metal's compounds are usually off by 0.1 eV for each of its atoms, and seldom by over 0.3. Alloys and other metal-rich compounds of V are left out in r²SCAN+U, and one of them might lower the mixture.", "The magnetic order is undecided, since the lowest states are too close to rank with confidence.", "The gap depends on the order: in r²SCAN+U and on the same k-points, another state, with opposed spins and no net moment, has a gap that is 0.12 eV wider.", "The electrons with a U may settle in several states, and this is the lowest that a search found in this cell."]}, "run_times": {"this_property": ["r²SCAN+U single point with electric field gradients (28 atoms, 80 k-points, spin-polarised): 39 s on 16 vCPUs (AMD EPYC).", "r²SCAN+U single point (28 atoms, 80 k-points, spin-polarised): 53 s on 16 vCPUs (AMD EPYC).", "Together these used 25 vCPU-minutes."]}}